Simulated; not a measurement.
{"formula": "Sc2CrF8", "space_group": "C2/m", "property": "Bader charges", "method": {"name": "r²SCAN+U (U = 1 eV on Cr), with Bader's analysis of the density", "program": "our DFT code", "known_error": "In our tests on over 100 crystals, our DFT code's and VASP's mean charges of an element differed by 0.01 e in the median, and by about 0.3 e at most, in perchlorates, where our DFT code's match a calculation with all the electrons."}, "notes": ["A Bader charge is not an oxidation state: in a salt it's usually smaller, and in an alloy it also counts how the atoms share the space.", "Our own script averages the atoms' charges, and gives any maximum of the density on a bond between two like atoms of a non-metal or metalloid to those atoms.", "The remaining notes are on the crystal's structure and ground state.", "In our tests on five chlorides and bromides, the gap in r²SCAN with a U was up to 1.5 eV too narrow. We have tested no fluoride, whose gap may be several eV too narrow.", "r²SCAN+U can choose the wrong magnetic order, or give one to a crystal that really has none."], "caution": "The crystal's structure or ground state is in some doubt; see the notes after the results.", "structure": {"cell": {"a": 8.572, "b": 6.481, "c": 5.165, "beta": 102.71}, "sites": [["Sc", "4i", 0.3191, 0, 0.5637], ["Cr", "2a", 0, 0, 0], ["F", "4i", 0.1684, 0, 0.8057], ["F", "4i", 0.4399, 0, 0.2612], ["F", "8j", 0.1478, 0.1926, 0.3108]], "relaxed_in": "r²SCAN+U (U = 1 eV on Cr)", "starting_structure": "a calculated one from the Alexandria database"}, "values": {"mean_charges_e": {"Sc": 2.26, "Cr": 1.65, "F": -0.77}, "mean_basin_volumes_Å3": {"Sc": 8.1, "Cr": 10.9, "F": 14.1}}, "ground_state": {"method": "r²SCAN+U", "program": "our DFT code", "energy_above_hull_meV_per_atom": 37, "magnetic_order": "ferromagnetic", "kind_of_order_is_decided_in_this_method": false}, "notes_on_the_results": {"notes": ["The remaining notes are on the crystal's structure and ground state.", "The lowest calculated mixture of competing phases rests on the fitted energy of Cr, with which that metal's compounds are usually off by 0.1 eV for each of its atoms, and seldom by over 0.3. Alloys and other metal-rich compounds of Cr are left out in r²SCAN+U, and one of them might lower the mixture.", "The magnetic order is undecided, since the lowest states are too close to rank with confidence.", "The gap depends on the order: in r²SCAN+U and on the same k-points, another state, with opposed spins and no net moment, has a gap that is 0.26 eV wider."]}, "run_times": {"this_property": ["Our DFT code, r²SCAN+U single point with Bader charges (11 atoms, 320 k-points, spin-polarised): 23 s on 16 vCPUs (Intel Xeon)."]}}